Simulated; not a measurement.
{"material": "amorphous Al₆₂Si₃₀Ba₈ oxynitride with 34% N", "nominal_atomic_percent": {"Al": 26.09, "Ba": 3.37, "N": 19.69, "O": 38.22, "Si": 12.63}, "how_its_cells_were_made": "The learned potential PET-MAD-S 1.6 cooled 6 melts of about 100 atoms (starting temperature 3800 to 4200 K) at 84 to 93 K/ps, with its pressure corrected to DFT's, to 45% of their starting temperature, and then to 300 K in a few ps. VASP, in r²SCAN+rVV10 without spin, then relaxed each glass's atoms and volume at 0 K. Springs kept the hot anions from pairing. So fast a quench leaves more disorder than a real glass has, and the composition may really crystallise or unmix.", "cell": "Number 3 of 6. One cell's values scatter about the glass's.", "atoms_in_the_cell": {"Al": 26, "Ba": 3, "N": 20, "O": 38, "Si": 13}, "structure": {"method": "A learned potential's quench, last relaxed in r²SCAN+rVV10 by our DFT code.", "cubic_cell_side_angstrom": 10.668, "positions_angstrom": {"Al": [[7.78, 0.47, 0.4], [4.66, 5.43, 10.33], [3.37, 2.52, 6.81], [6.53, 3.2, 1.55], [8.34, 9.23, 2.64], [4.19, 8.86, 5.71], [2.44, 1.16, 1.71], [4.99, 5.28, 7.59], [2.82, 6.36, 2.28], [3.97, 7.93, 0.62], [8.96, 6.25, 5.3], [8.29, 1.12, 3.22], [5.5, 8.02, 3.23], [9.42, 2.98, 10.63], [2.08, 6.3, 5.0], [1.48, 9.19, 9.47], [2.4, 3.53, 3.79], [2.84, 9.61, 3.11], [9.63, 5.57, 0.21], [7.55, 6.02, 2.61], [9.93, 4.13, 3.11], [3.74, 3.03, 0.61], [7.53, 5.43, 9.42], [7.49, 3.38, 4.4], [9.49, 8.48, 9.85], [10.63, 10.0, 1.59]], "Ba": [[0.5, 9.82, 6.15], [4.88, 0.14, 9.35], [9.96, 3.33, 6.89]], "N": [[3.97, 0.52, 2.77], [2.67, 1.52, 10.61], [8.96, 0.12, 1.8], [6.62, 1.87, 2.97], [1.43, 10.5, 2.39], [8.18, 7.93, 5.78], [2.96, 9.99, 4.93], [7.02, 10.46, 6.77], [1.62, 7.84, 8.06], [1.94, 2.55, 8.09], [9.15, 9.04, 8.15], [3.02, 2.27, 5.02], [9.36, 6.04, 3.4], [3.2, 8.78, 9.94], [7.82, 6.04, 0.58], [7.12, 7.91, 2.34], [3.75, 8.11, 2.46], [5.73, 8.83, 4.79], [9.92, 6.48, 6.99], [3.18, 5.28, 3.83]], "O": [[8.26, 4.67, 5.36], [5.4, 5.22, 5.91], [7.59, 6.79, 8.34], [9.99, 8.5, 2.52], [8.01, 8.81, 0.04], [6.27, 10.46, 1.2], [5.71, 6.24, 3.55], [3.36, 4.14, 9.93], [1.42, 0.05, 8.63], [4.93, 1.75, 7.32], [8.98, 4.37, 9.55], [9.09, 2.61, 3.76], [9.48, 0.88, 7.2], [5.6, 7.43, 0.07], [5.26, 0.75, 5.05], [7.86, 2.37, 0.52], [3.42, 6.24, 0.66], [1.19, 5.15, 8.78], [10.18, 6.91, 10.01], [3.59, 4.22, 7.42], [8.08, 10.15, 4.18], [1.08, 6.51, 2.02], [9.99, 4.14, 1.27], [7.77, 0.45, 9.31], [0.74, 4.03, 3.98], [3.68, 7.13, 5.36], [10.65, 1.99, 9.95], [1.57, 5.57, 6.43], [4.11, 6.47, 8.6], [7.1, 2.43, 5.85], [5.21, 4.32, 0.96], [2.73, 2.93, 2.14], [0.13, 9.41, 10.6], [5.93, 4.84, 9.05], [0.91, 7.46, 4.39], [4.19, 8.86, 7.45], [7.31, 4.29, 2.8], [5.17, 1.96, 0.85]], "Si": [[2.41, 4.09, 8.6], [8.4, 10.59, 7.89], [8.67, 7.59, 7.4], [7.11, 7.61, 0.64], [5.49, 0.92, 2.12], [1.48, 1.51, 9.39], [7.19, 9.3, 5.43], [3.73, 0.81, 4.52], [4.6, 5.86, 4.67], [0.0, 7.09, 3.06], [0.82, 6.36, 7.65], [6.13, 1.23, 6.29], [3.32, 7.91, 8.45]]}}, "density": {"method": "The volume that VASP's r²SCAN+rVV10 gave after the learned potential's quench.", "known_error": "It was 4% from the measured density (root mean square) in 45 oxide glasses and dense films.", "g_per_cm3": 3.24}, "thermal_conductivity": {"method": "Calculated by the harmonic theory of Allen and Feldman, in r²SCAN+rVV10 without spin, by our plane-wave PAW DFT code. That relaxed the cell's atoms again at its volume, to 0.003 eV/Å, and found its force constants by perturbation theory, at 500 eV and Γ. They were interpolated to 4×4×4 wavevectors, with the long-ranged forces of the Born charges. A mode's diffusivity sums its couplings to the others by the heat flux, and we gave that sum's delta function a Gaussian's standard deviation of 1.6 meV, which is four spacings of the lower half of the modes. The modes have Bose–Einstein statistics, and the structure is frozen at every temperature. Anharmonicity, the long free paths of sound waves, any electrons' heat and a film's interfaces are left out.", "known_error": "It usually reads low, and it failed its check on films. For about 55 bulk oxide glasses at room temperature, it gave a median 0.8 of the measured value, and 0.65 to 1.1 for eight in ten. About a quarter of those were measured as diffusivities, which we multiplied by our own heat capacities. For 19 oxide and nitride films the median was 0.8 too, but that range was 0.5 to 1.6, and it predicted the changes between one laboratory's films no better than assuming none. In–Zn and In–Ga–Zn oxides read 0.45 to 0.75, and no oxide of Hf or Zr could be checked. Other temperatures are nearly unchecked, and the cold values can be much lower still, as Si₃N₄'s was at 100 K.", "at_300_k_w_per_m_k": 1.1, "along_x_y_and_z_at_300_k_w_per_m_k": [1.07, 1.18, 1.05], "by_temperature_w_per_m_k": {"100 K": 0.435, "150 K": 0.678, "200 K": 0.861, "250 K": 0.998, "300 K": 1.1, "400 K": 1.23, "500 K": 1.31, "600 K": 1.37}}, "dielectric_response": {"method": "Perturbation theory in r²SCAN+rVV10 by our DFT code, on a shifted 2×2×2 mesh, with the ions' part from the harmonic modes at Γ. One soft mode can dominate that part in a cell.", "known_error": "These weren't themselves checked against measurements. In 356 oxide cells both constants were a median 2% above those of a method in VASP, whose static constant erred by about 25% against measured oxides. That one was 1.6 to 1.8 times too high for five of nine films with much La or Zr, and only 0.4 to 0.6 of the four highest measured constants, those of Nb₂O₅, SrTa₂O₆, LaLuO₃ and a bismuth borate.", "electronic_dielectric_constant": 3.15, "static_dielectric_constant": 8.86, "mean_born_charges_e": {"Al": 2.68, "Ba": 2.69, "N": -2.23, "O": -1.93, "Si": 3.08}}, "run_times": ["r²SCAN+rVV10 relaxation, perturbation theory with a field and Allen–Feldman sums in our DFT code (100 atoms): 492 s on 16 vCPUs (AMD EPYC)."]}